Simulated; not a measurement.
{"formula": "CrN2", "space_group": "P-6m2", "property": "electronic permittivity and Born charges", "method": {"name": "HSE06 perturbation theory, with the ions held, on the structure from r²SCAN", "program": "dft", "known_error": "In our tests of HSE06 on 19 crystals without moments, the electronic permittivity was typically 2% from the measured one, and at worst 35% too low."}, "notes": ["The indices and the reflectance, at normal incidence, hold well below the gap and above the vibrations, and the polarisability is by Clausius and Mossotti's relation. A single permittivity is a mean over directions, and the single index and the reflectance follow from the mean electronic permittivity. The principal indices are listed lowest first, and the birefringence is their spread.", "Tensors have x along a and y in the plane of a and b, and a Born tensor is that of the atom at its site's listed position, with a row for each direction of the field.", "The structure's stability wasn't tested in HSE06."], "caution": "Some of these results are doubtful; see the notes after them.", "values": {"electronic_permittivity": 20.5, "refractive_index": 4.53, "principal_refractive_indices": [4.326, 4.63, 4.63], "birefringence": 0.304, "reflectance_below_the_gap": 0.408, "electronic_polarisability_Å3_per_formula_unit": 4.83, "electronic_permittivity_tensor": [[21.4, 0, 0], [0, 21.4, 0], [0, 0, 18.7]], "born_charges_e": [{"site": "Cr", "mean": -1.11, "tensor": [[-1.33, 0, 0], [0, -1.33, 0], [0, 0, -0.67]]}, {"site": "N", "mean": 0.56, "tensor": [[0.67, 0, 0], [0, 0.67, 0], [0, 0, 0.34]]}]}, "structure": {"cell": {"a": 2.707, "c": 3.678}, "sites": [["Cr", "1a", 0, 0, 0], ["N", "2h", "1/3", "2/3", 0.3169]], "relaxed_in": "r²SCAN", "starting_structure": "a calculated one from the Alexandria database"}, "ground_state": {"method": "r²SCAN", "program": "dft", "energy_above_hull_meV_per_atom": 254, "magnetic_order": "none"}, "notes_on_the_results": {"notes": ["Where the gap without exact exchange is narrow or closed, as it is here, HSE06's electronic permittivity can be far off.", "The remaining notes are on the crystal's structure and ground state.", "Another structure of this formula, one built by analogy in space group P6_3/mmc, lies 18 meV per atom below the crystal.", "At its size, the gap in r²SCAN is typically 20 to 40% too narrow, by our tests, and can be under half the real one."]}, "run_times": {"this_property": ["HSE06 single point (3 atoms, 384 k-points): 7 s on 16 vCPUs (AMD EPYC).", "HSE06 DFPT permittivity and Born charges with their ground state (3 atoms, 384 k-points, 3,072-point non-uniform k-mesh for the field's response in a reduced basis, 100-point k-mesh for the exact exchange in that response): 2.6 min on 16 vCPUs (AMD EPYC).", "Together these used 44 vCPU-minutes."]}}